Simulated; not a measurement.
{"formula": "C9H9N5O", "space_group": "P-1", "property": "orbital make-up of the electronic states", "method": {"name": "r²SCAN+rVV10, with Löwdin's projections of the states", "program": "our DFT code", "known_error": "In our tests on 61 crystals, our DFT code and VASP agreed within 0.05 eV on a centre and 1 point on a share nine times in ten, but another choice of orbitals often changes a share by 10 to 60% of itself, and typically moves a centre by 0.1 eV, or by 0.3 for an early metal's d and 0.7 for a metal's p."}, "notes": ["Our DFT code projects the states on free atoms' orbitals, made orthogonal by Löwdin's method, and our own script averages over energy, so counts and shares are approximate.", "A shell's centre is the mean energy of the middle 80% of its filled states, over all its element's atoms, and its marks are the means around their 10% and 90% points. Its count includes its share of the bonds, so a formally empty shell has one too.", "Energies are from the valence-band top, and states are counted down to −12 eV. A shell may have gaps between its marks, so its centre is a mean and needn't be a level. Weight in a distant band can pull a mark far out, and the centre too.", "The shares of the highest filled and the lowest empty state are means over any states that are degenerate with them. Those within 0.3 eV can differ, since a flatter band nearby can outweigh that state.", "The rest of the states lies in shells that aren't named, such as most elements' outer s, or in no orbital, as between the atoms."], "caution": "Some of these results are doubtful; see the notes after them.", "values": {"filled_shells": {"C 2p": {"electrons_per_atom": 2.6, "centre_eV": -5.38, "lower_mark_eV": -9.9, "upper_mark_eV": -1.3}, "H 1s": {"electrons_per_atom": 0.6, "centre_eV": -6.88, "lower_mark_eV": -10.6, "upper_mark_eV": -3.6}, "O 2p": {"electrons_per_atom": 4.7, "centre_eV": -3.79, "lower_mark_eV": -7.4, "upper_mark_eV": -0.8}, "N 2p": {"electrons_per_atom": 3.5, "centre_eV": -5.6, "lower_mark_eV": -10.5, "upper_mark_eV": -0.8}}, "shares_within_0.3_eV_of_the_valence_band_top_percent": {"N 2p": 65, "C 2p": 20, "O 2p": 12, "the rest": 2}, "shares_within_0.3_eV_of_the_conduction_band_bottom_percent": {"N 2p": 50, "C 2p": 38, "O 2p": 8, "H 1s": 1, "the rest": 4}, "shares_of_the_highest_filled_state_percent": {"N 2p": 58, "C 2p": 28, "O 2p": 12, "the rest": 2}, "shares_of_the_lowest_empty_state_percent": {"N 2p": 49, "C 2p": 37, "O 2p": 9, "H 1s": 1, "the rest": 4}}, "structure": {"cell": {"a": 6.36, "b": 7.436, "c": 10.064, "alpha": 77.65, "beta": 81.09, "gamma": 69.91}, "sites": [["C", "2i", 0.0388, 0.2037, 0.3938], ["C", "2i", 0.0529, 0.0947, 0.1832], ["C", "2i", 0.0716, 0.8193, 0.7079], ["C", "2i", 0.0637, 0.6094, 0.1683], ["C", "2i", 0.136, 0.6235, 0.2938], ["C", "2i", 0.2734, 0.1381, 0.3877], ["C", "2i", 0.2865, 0.028, 0.1763], ["C", "2i", 0.3815, 0.5597, 0.2745], ["C", "2i", 0.3953, 0.0488, 0.2793], ["H", "2i", 0.0338, 0.9219, 0.8959], ["H", "2i", 0.1787, 0.3747, 0.945], ["H", "2i", 0.2536, 0.7693, 0.7002], ["H", "2i", 0.2642, 0.3496, 0.7779], ["H", "2i", 0.2645, 0.6498, 0.5032], ["H", "2i", 0.3561, 0.158, 0.4673], ["H", "2i", 0.3835, 0.958, 0.0921], ["H", "2i", 0.4173, 0.5317, 0.9043], ["H", "2i", 0.4225, 1.0061, 0.7249], ["O", "2i", 0.4832, 0.443, 0.647], ["N", "2i", 0.0026, 0.6983, 0.3945], ["N", "2i", 0.0933, 0.708, 0.4989], ["N", "2i", 0.1528, 0.3337, 0.8604], ["N", "2i", 0.2377, 0.5426, 0.0821], ["N", "2i", 0.4292, 0.5117, 0.1491]], "relaxed_in": "r²SCAN+rVV10", "starting_structure": "a measured one from the Crystallography Open Database"}, "ground_state": {"method": "r²SCAN+rVV10", "program": "our DFT code", "energy_above_hull_meV_per_atom": 243, "magnetic_order": "none"}, "notes_on_the_results": {"notes": ["What a shell has below the lowest energy that is counted, as in the 2s bands of N, O and F, is left out, so its count can be short. That limit may run through a band here, so the marks and centres of H 1s and N 2p may depend on it.", "The remaining notes are on the crystal's structure and ground state.", "In our tests on crystals of molecules, so narrow a gap in r²SCAN+rVV10 was typically 25 to 40% narrower than HSE06's, which may itself be too narrow."]}, "run_times": {"this_property": ["Our DFT code, r²SCAN+rVV10 single point with density of states (48 atoms, 60 k-points, 480-point k-mesh for the density of states): 2.1 min on 16 vCPUs (Intel Xeon)."]}}